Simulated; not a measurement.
{"formula": "La3Se4", "space_group": "I-43d", "property": "relaxed structure and ground state", "method": {"name": "vdW-DF3-opt2", "program": "VASP 6.6.1", "in_general": "The crystal is relaxed with density functional theory in VASP, a plane-wave PAW code, using vdW-DF3-opt2, a nonlocal van der Waals functional, with spin. DFT starts from a learned potential's guess (PET-MAD or PET-OMat) where that lies near the starting structure, and from the starting structure too where the guess goes far. A few collinear magnetic orders are tried wherever a moment survives, and the relaxation keeps the starting symmetry unless such an order lowers it. All this is at 0 K, for perfectly ordered crystals, without zero-point energy, spin–orbit coupling or a Hubbard U. VASP gives the energies, forces and stresses, and our own optimiser moves the atoms and the cell, with the stress corrected for the finite cutoff."}, "structure": {"cell": {"a": 9.02}, "sites": [["La", "12a", 0.375, 0, 0.25], ["Se", "16c", 0.076, 0.076, 0.076]], "relaxed_in": "vdW-DF3-opt2", "starting_structure": "a measured one from the Crystallography Open Database", "before_relaxation": {"space_group": "I-43d", "cell": {"a": 9.06}, "sites": [["La", "12a", 0.375, 0, 0.25], ["Se", "16c", 0.075, 0.075, 0.075]]}}, "values": {"volume_Å3_per_atom": 26.21, "density_g_per_cm3": 6.63, "formation_energy_eV_per_atom": -2.083, "band_gap_eV": 0.0, "magnetic_order": "none"}, "measured": ["Measured at an unlisted temperature: a = 9.060 Å (Solid Compound of Transition Elements, Int. Conference Stuttgart 1979, page 114, 1973; COD 1537932). The relaxed volume is 1.3% smaller. In the measured cell, the relaxed fractional coordinates put every atom within 0.02 Å of its measured place."], "notes_on_the_results": {"notes": ["Relaxed La₃Se₄: space group I-43d, 14 atoms in the primitive cell, 26.21 Å³ per atom, 6.63 g/cm³", "Neighbours: La has 8 Se (4 at 3.05 and 4 at 3.19 Å). Se has 6 La (3 at 3.05 and 3 at 3.19 Å).", "Formation energy: −2.083 eV per atom, from double hcp La (space group P6_3/mmc) and trigonal Se (space group P3_121).", "Magnetism: no moments. No lower state came from starting with parallel spins.", "Band gap (vdW-DF3-opt2): none, so it is a metal. The density of states at the Fermi level, averaged over about 0.1 eV, is 1.01 per eV per atom."]}, "run_times": {"this_calculation": ["VASP, vdW-DF3-opt2 single point, 4 runs (14 atoms): from 83 s (4×4×4 k-mesh, light settings) to 2.5 min (4×4×4 k-mesh, spin-polarised, light settings) on 16 vCPUs, summing to 7.5 min.", "The learned potential PET-OMat, finite-difference Hessian to precondition DFT's relaxation (14 atoms): 9 s on 4 vCPUs (Intel Xeon).", "VASP, vdW-DF3-opt2 relaxation (14 atoms, 4×4×4 k-mesh, 4 steps): 5.9 min on 16 vCPUs (Intel Xeon).", "VASP, vdW-DF3-opt2 single point with band energies (14 atoms, 5×5×5 k-mesh, bands at 32 k-points): 4.5 min on 16 vCPUs (AMD EPYC).", "Together these used 4.8 vCPU-hours."]}}